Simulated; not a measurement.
{"formula": "C10H12IN3O6S", "space_group": "P2_1/m", "property": "electric field gradients and quadrupole couplings", "method": {"name": "r²SCAN+rVV10", "program": "dft", "known_error": "In our tests on 74 crystals, 83 quadrupole couplings of various elements lay typically 10% from the measured ones, and within 25% four times in five, though small ones can be far off."}, "notes": ["The gradients are for atoms at rest. Vzz is the tensor's principal value of largest size. A coupling is the size of eQVzz/h, for the isotope's tabulated quadrupole moment Q (Stone, IAEA, INDC(NDS)-0833, 2021). A site's number counts its element's sites in the structure's order.", "Spin–orbit coupling is left out, which can move the gradients at and beside I. In our tests it moved some heavy elements' by next to nothing, and Bi's in Bi₂Se₃ by over half.", "Our tests had no ²H, and no ¹⁴N in a molecule. Where water or a CH₃, NH₃ or NH₄ group turns, a measured coupling is an average, and can be far smaller.", "The remaining notes are on the crystal's structure and ground state.", "In a crystal of molecules, the gap in r²SCAN+rVV10 was typically 35 to 45% narrower than by G₀W₀ in our tests."], "caution": "Some of these results are doubtful; see the notes after them.", "values": {"sites": {"C1": {"Vzz_1e21_V_per_m2": 2.91, "asymmetry": 0.11}, "C2": {"Vzz_1e21_V_per_m2": 3.26, "asymmetry": 0.43}, "C3": {"Vzz_1e21_V_per_m2": -1.47, "asymmetry": 0.44}, "C4": {"Vzz_1e21_V_per_m2": 2.38, "asymmetry": 0.91}, "C5": {"Vzz_1e21_V_per_m2": 2.41, "asymmetry": 0.3}, "C6": {"Vzz_1e21_V_per_m2": 4.22, "asymmetry": 0.2}, "C7": {"Vzz_1e21_V_per_m2": -2.46, "asymmetry": 0.16}, "C8": {"Vzz_1e21_V_per_m2": -2.29, "asymmetry": 0.11}, "C9": {"Vzz_1e21_V_per_m2": 3.19, "asymmetry": 0.29}, "C10": {"Vzz_1e21_V_per_m2": 3.79, "asymmetry": 0.99}, "H1": {"Vzz_1e21_V_per_m2": 2.74, "asymmetry": 0.06, "isotope": "2H", "quadrupole_coupling_size_MHz": 0.19, "highest_NQR_line_MHz": 0.145}, "H2": {"Vzz_1e21_V_per_m2": 2.8, "asymmetry": 0.07, "isotope": "2H", "quadrupole_coupling_size_MHz": 0.193, "highest_NQR_line_MHz": 0.148}, "H3": {"Vzz_1e21_V_per_m2": 2.73, "asymmetry": 0.07, "isotope": "2H", "quadrupole_coupling_size_MHz": 0.189, "highest_NQR_line_MHz": 0.145}, "H4": {"Vzz_1e21_V_per_m2": 2.36, "asymmetry": 0.06, "isotope": "2H", "quadrupole_coupling_size_MHz": 0.163, "highest_NQR_line_MHz": 0.125}, "H5": {"Vzz_1e21_V_per_m2": 2.2, "asymmetry": 0.15, "isotope": "2H", "quadrupole_coupling_size_MHz": 0.152, "highest_NQR_line_MHz": 0.12}, "H6": {"Vzz_1e21_V_per_m2": 2.58, "asymmetry": 0.07, "isotope": "2H", "quadrupole_coupling_size_MHz": 0.178, "highest_NQR_line_MHz": 0.137}, "H7": {"Vzz_1e21_V_per_m2": 3.23, "asymmetry": 0.19, "isotope": "2H", "quadrupole_coupling_size_MHz": 0.224, "highest_NQR_line_MHz": 0.178}, "H8": {"Vzz_1e21_V_per_m2": 3.44, "asymmetry": 0.18, "isotope": "2H", "quadrupole_coupling_size_MHz": 0.238, "highest_NQR_line_MHz": 0.189}, "H9": {"Vzz_1e21_V_per_m2": 3.52, "asymmetry": 0.13, "isotope": "2H", "quadrupole_coupling_size_MHz": 0.243, "highest_NQR_line_MHz": 0.191}, "O1": {"Vzz_1e21_V_per_m2": 12.0, "asymmetry": 0.17, "isotope": "17O", "quadrupole_coupling_size_MHz": 7.41, "highest_NQR_line_MHz": 2.21}, "O2": {"Vzz_1e21_V_per_m2": 15.3, "asymmetry": 0.26, "isotope": "17O", "quadrupole_coupling_size_MHz": 9.48, "highest_NQR_line_MHz": 2.81}, "O3": {"Vzz_1e21_V_per_m2": -14.6, "asymmetry": 0.69, "isotope": "17O", "quadrupole_coupling_size_MHz": 9.01, "highest_NQR_line_MHz": 2.51}, "O4": {"Vzz_1e21_V_per_m2": 12.8, "asymmetry": 0.9, "isotope": "17O", "quadrupole_coupling_size_MHz": 7.95, "highest_NQR_line_MHz": 2.14}, "O5": {"Vzz_1e21_V_per_m2": 12.3, "asymmetry": 0.19, "isotope": "17O", "quadrupole_coupling_size_MHz": 7.61, "highest_NQR_line_MHz": 2.27}, "N1": {"Vzz_1e21_V_per_m2": 2.56, "asymmetry": 0.23, "isotope": "14N", "quadrupole_coupling_size_MHz": 1.27, "highest_NQR_line_MHz": 1.02}, "N2": {"Vzz_1e21_V_per_m2": -7.82, "asymmetry": 0.29, "isotope": "14N", "quadrupole_coupling_size_MHz": 3.86, "highest_NQR_line_MHz": 3.17}, "S": {"Vzz_1e21_V_per_m2": -1.06, "asymmetry": 0.54, "isotope": "33S", "quadrupole_coupling_size_MHz": 1.79, "highest_NQR_line_MHz": 0.936}, "I": {"Vzz_1e21_V_per_m2": 113, "asymmetry": 0.15, "Vzz_axis": "towards a neighbouring C", "isotope": "127I", "quadrupole_coupling_size_MHz": 1883, "highest_NQR_line_MHz": 563}}}, "structure": {"cell": {"a": 9.737, "b": 7.145, "c": 9.957, "beta": 108.21}, "sites": [["C", "2e", 0.0106, 0.25, 0.1163], ["C", "2e", 0.3061, 0.25, 0.871], ["C", "2e", 0.3132, 0.25, 0.7356], ["C", "2e", 0.4323, 0.25, 0.9886], ["C", "2e", 0.4496, 0.25, 0.7125], ["C", "2e", 0.4693, 0.25, 0.5781], ["C", "2e", 0.5693, 0.25, 0.9738], ["C", "2e", 0.575, 0.25, 0.8322], ["C", "2e", 0.6058, 0.25, 0.5653], ["C", "2e", 0.7253, 0.25, 0.6868], ["H", "2e", 0.2013, 0.25, 0.8877], ["H", "2e", 0.3743, 0.25, 0.4854], ["H", "2e", 0.6243, 0.25, 0.4637], ["H", "2e", 0.7077, 0.25, 0.1763], ["H", "2e", 0.802, 0.25, 0.9003], ["H", "2e", 0.8354, 0.25, 0.6834], ["H", "4f", 0.0109, 0.5317, 0.13], ["H", "4f", 0.0461, 0.0834, 0.2931], ["H", "4f", 0.1778, 0.6389, 0.6012], ["O", "2e", 0.0346, 0.25, 0.6531], ["O", "2e", 0.6969, 0.25, 0.0718], ["O", "2e", 0.7896, 0.25, 0.3402], ["O", "2e", 0.9808, 0.25, 0.9823], ["O", "4f", 0.1573, 0.0811, 0.5091], ["N", "2e", 0.7073, 0.25, 0.8133], ["N", "4f", 0.0271, 0.0885, 0.1873], ["S", "2e", 0.1505, 0.25, 0.5907], ["I", "2e", 0.4032, 0.25, 0.1872]], "relaxed_in": "r²SCAN+rVV10", "starting_structure": "a measured one from the Crystallography Open Database"}, "ground_state": {"method": "r²SCAN+rVV10", "program": "dft", "energy_above_hull_meV_per_atom": 180, "magnetic_order": "none"}, "notes_on_the_results": {"notes": ["By Löwdin's projections, I's p orbital along the axis of Vzz holds 1.09 electrons, and the two across it 1.94 each on average. These counts move charge from anions to cations, so they compare only between sites with like neighbours, and to about 0.03 electron. In our tests such counts followed large changes of a gradient, but not always those of about 10%.", "Where the asymmetry is near 1, Vzz's sign and axis say little."]}, "run_times": {"this_property": ["r²SCAN+rVV10 single point with electric field gradients (66 atoms, 60 k-points): 68 s on 16 vCPUs (Intel Xeon).", "r²SCAN+rVV10 single point (66 atoms, 60 k-points): 1.7 min on 16 vCPUs (Intel Xeon).", "Together these used 46 vCPU-minutes."]}}